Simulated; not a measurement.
{"guest": "As", "face": "CoSi(100)", "about": "As in place of Co, from the face inwards. That bears on whether it gathers at the face of a growing film of CoSi, or is buried in it. The face was cut from the crystal with a = 4.42 Å, with Co and Si outermost. In r²SCAN+rVV10 a thinner clean slab has a lower magnetic state, which isn't used.", "method": "Plane-wave PAW DFT in VASP 6.6.1, with its usual datasets at 450 eV. rev-vdW-DF2 made the structures, from the proposals of the learned potential PET-MAD. RPBE, BEEF-vdW and r²SCAN+rVV10 are single points on those, with all lengths scaled to each one's own lattice. The face is an ideal one, in a small cell with no other defect, and energies are electronic unless they say otherwise. The slab is Co40Si40, 9.7 Å thick with its lowest 24 atoms held, in a cell of 0.78 nm² by 23.3 Å. Its k-mesh is 3×3 for structures and 4×4 shifted for energies, which are extrapolated from a Gaussian smearing of 0.2 eV, and have a dipole correction. The slab's runs have no spin, and each state was tested for a magnet from one start in rev-vdW-DF2. Against rev-vdW-DF2's, lengths are +0.9% in RPBE, +0.3% in BEEF-vdW, -0.9% in r²SCAN+rVV10. The guest is counted from AsH3 less 3/2 H2, in the gas, and the atom that it replaces from ferromagnetic solid Co, which needn't be in equilibrium with this compound.", "search": "One Co atom was replaced in each of 4 of its planes. At each site, PET-MAD relaxed 32 starts up to 1.5 Å off the site, and DFT the lowest one or two that stayed within 2.4 Å of it and left the other atoms on theirs. Any structure in which whole planes of the film had slid was set aside, even if lower, since these values are for the unfaulted film. The guest may be lower between the atoms, on top of the face, or where a neighbour has filled the site, none of which is sought here, and nor is any barrier.", "known_errors": ["Our check against measurements, mostly quoted ones, had only lone atoms in pure metals, with no halogen and only two on a lattice site. It added the interstitials' zero-point energies. For the deepest H's energy against the enthalpy of solution in the bulk, in 14 cases (H), rev-vdW-DF2 was off by a mean 0.11 eV (24% of their mean size), and by 21% in the changes between them, which met our mark. The first figure is 42% in RPBE, 52% in BEEF-vdW and 23% in r²SCAN+rVV10. For the face's state against the deepest, beside the enthalpy of segregation, in 15 cases (C, S, Si and H), rev-vdW-DF2 was off by a mean 0.29 eV (23% of their mean size), and by 56% in the changes between them, which missed our mark. The first figure is 25% in RPBE, 25% in BEEF-vdW and 30% in r²SCAN+rVV10. Those on a lattice site were off by 0.70 eV (50%) and 0.75 eV (79%), against measurements that we had marked beforehand as weak.", "In random samples, the differences between a case's states and tops moved by a mean 0.01 eV (1% of their mean size) and at most 0.10 eV, in 174 cases, with two more k-points each way in rev-vdW-DF2. Lone atoms' formation energies then moved by a mean 0.01 eV (1% of their mean size) and at most 0.14 eV, in 171 cases. The Bader charges' grid wasn't tested.", "Our DFT code, a second code with its own datasets, differed on the energies between states and tops by a mean 0.02 eV (1% of their mean size) and at most 0.14 eV, in 122 cases, and in r²SCAN+rVV10 by a mean 0.02 eV (1% of their mean size) and at most 0.15 eV, in 122 cases. It didn't repeat the formation energies.", "On lattice sites, a larger slab moved those differences in rev-vdW-DF2 by a mean 0.11 eV (13% of their mean size) and at most 0.53 eV, in 18 cases, and the formation energies by a mean 0.09 eV (5% of their mean size) and at most 0.59 eV, in 20 cases.", "Between the atoms, a larger slab moved those differences in rev-vdW-DF2 by a mean 0.08 eV (4% of their mean size) and at most 0.37 eV, in 9 cases, and the formation energies by a mean 0.05 eV (4% of their mean size) and at most 0.20 eV, in 9 cases.", "With three times the starts, on the same potential, 1 of 119 states and 1 of 15 tops were new or over 0.05 eV lower."], "sites": [{"site_under_the_outermost_atoms_Å": 0.1, "the_guest_lies": "in the site", "formation_energy_eV": {"rev-vdW-DF2": -0.46, "RPBE": 0.05, "BEEF-vdW": -0.3, "r²SCAN+rVV10": -0.38, "range": "0.51 eV, 171% of their mean size", "signs": "differ"}, "energy_over_that_at_4.3_Å_eV": {"rev-vdW-DF2": -4.06, "RPBE": -3.91, "BEEF-vdW": -4.0, "r²SCAN+rVV10": -4.52, "range": "0.61 eV, 15% of their mean size", "signs": "agree"}, "in_rev-vdW-DF2": {"move_off_the_site_Å": 0.58, "height_over_the_clean_face's_outermost_atoms_Å": 0.43, "nearest_neighbours_Å": {"Si": [2.46, 2.47, 2.73, 2.9, 2.96], "Co": [2.55, 2.8]}, "bader_charge_e": -0.34, "largest_move_of_a_film_atom_Å": 0.31, "it_and_its_neighbours_Å": "As 0.00 0.00 0.43; Si 1.11 2.17 0.09; Si -2.13 -0.40 -0.76; Co -1.18 1.88 -0.84; Si 2.46 -0.33 -0.71; Co 1.01 0.89 -2.02; Si 1.04 -2.67 0.02; Si 0.17 -1.25 -2.25"}}, {"site_under_the_outermost_atoms_Å": 0.9, "the_guest_lies": "beside or over the vacancy, rather than in it", "formation_energy_eV": {"rev-vdW-DF2": -0.48, "RPBE": -0.01, "BEEF-vdW": -0.26, "r²SCAN+rVV10": -0.54, "range": "0.53 eV, 164% of their mean size", "signs": "too near zero to tell"}, "energy_over_that_at_4.3_Å_eV": {"rev-vdW-DF2": -4.08, "RPBE": -3.97, "BEEF-vdW": -3.97, "r²SCAN+rVV10": -4.68, "range": "0.71 eV, 17% of their mean size", "signs": "agree"}, "in_rev-vdW-DF2": {"move_off_the_site_Å": 1.91, "height_over_the_clean_face's_outermost_atoms_Å": 1.03, "nearest_neighbours_Å": {"Si": [2.43, 2.67], "Co": [2.54, 2.58]}, "bader_charge_e": -0.24, "largest_move_of_a_film_atom_Å": 0.22, "it_and_its_neighbours_Å": "As 0.00 0.00 1.03; Si 2.14 0.04 -0.11; Co 1.08 -2.03 -0.04; Co 1.08 2.08 -0.03; Si -2.48 0.01 0.04"}}, {"site_under_the_outermost_atoms_Å": 3.0, "the_guest_lies": "in the site", "formation_energy_eV": {"rev-vdW-DF2": 2.71, "RPBE": 3.18, "BEEF-vdW": 2.95, "r²SCAN+rVV10": 3.18, "range": "0.47 eV, 16% of their mean size", "signs": "agree"}, "energy_over_that_at_4.3_Å_eV": {"rev-vdW-DF2": -0.89, "RPBE": -0.79, "BEEF-vdW": -0.76, "r²SCAN+rVV10": -0.97, "range": "0.21 eV, 25% of their mean size", "signs": "agree"}, "in_rev-vdW-DF2": {"move_off_the_site_Å": 0.56, "height_over_the_clean_face's_outermost_atoms_Å": -2.51, "nearest_neighbours_Å": {"Co": [2.34, 2.39, 2.52], "Si": [2.45, 2.57, 2.61, 2.65, 2.71, 2.71, 2.83]}, "bader_charge_e": -0.23, "largest_move_of_a_film_atom_Å": 0.71, "it_and_its_neighbours_Å": "As 0.00 0.00 -2.51; Co 0.96 -1.35 -0.85; Co -1.18 2.04 -2.10; Si -2.41 0.02 -2.03; Co -1.19 -2.19 -2.17; Si 1.03 2.32 -2.95; Si 2.56 -0.07 -2.00; Si 0.97 -2.42 -2.99; Si 0.06 0.91 0.04; Si -1.27 -1.46 -4.41; Si 0.09 0.68 -5.25"}}, {"site_under_the_outermost_atoms_Å": 4.3, "the_guest_lies": "in the site", "formation_energy_eV": {"rev-vdW-DF2": 3.6, "RPBE": 3.96, "BEEF-vdW": 3.71, "r²SCAN+rVV10": 4.14, "range": "0.54 eV, 14% of their mean size", "signs": "agree"}, "in_rev-vdW-DF2": {"move_off_the_site_Å": 0.09, "height_over_the_clean_face's_outermost_atoms_Å": -4.28, "nearest_neighbours_Å": {"Si": [2.51, 2.54, 2.56, 2.56, 2.59, 2.62, 2.64], "Co": [2.56, 2.59, 2.64, 2.68, 2.7, 2.74]}, "bader_charge_e": -0.28, "largest_move_of_a_film_atom_Å": 0.31, "it_and_its_neighbours_Å": "As 0.00 0.00 -4.28; Si -1.42 1.48 -2.84; Si -2.36 0.00 -5.23; Si 0.08 -0.84 -1.86; Si 0.89 2.40 -4.36; Co 2.10 -0.85 -3.08; Co -1.23 -2.07 -5.21; Si 0.97 -2.41 -4.34; Si 2.42 0.01 -5.28; Si 0.01 -0.89 -6.76; Co -2.18 -0.81 -3.01; Co 0.86 1.37 -2.15; Co 0.90 1.30 -6.46; Co -1.30 2.22 -5.20"}}], "doubts": ["Some of these results are doubtful; see the notes after them."], "notes_on_the_results": {"doubts": ["The clean slab may be a magnet, as its test with spin gave no usable energy.", "The state at 0.1 Å isn't the lowest that was found. A structure with the guest over 2.4 Å from the site lies 0.49 eV lower, in rev-vdW-DF2 on the structures' mesh, and such structures weren't sought for themselves.", "The state at 3.0 Å isn't the lowest that was found. A structure with one of the film's atoms moved by over 1.5 Å lies 1.83 eV lower, in rev-vdW-DF2 on the structures' mesh, and such structures weren't sought for themselves."]}, "run_times": ["rev-vdW-DF2 single points on a crystal at several volumes in VASP, 2 runs (2 to 8 atoms): 432 to 525 s each on 16 vCPUs (AMD EPYC).", "RPBE single points on a crystal at several volumes in VASP, 2 runs (2 to 8 atoms): 76 to 93 s each on 16 vCPUs (AMD EPYC).", "BEEF-vdW single points on a crystal at several volumes in VASP, 2 runs (2 to 8 atoms): 399 to 598 s each on 16 vCPUs (AMD EPYC).", "r²SCAN+rVV10 single points on a crystal at several volumes in VASP, 2 runs (2 to 8 atoms): 214 to 354 s each on 16 vCPUs (AMD EPYC).", "a search with the learned potential PET-MAD, 5 runs (80 atoms): 70 to 114 s each on 16 vCPUs (AMD EPYC, Intel Xeon).", "rev-vdW-DF2 relaxation of a slab in VASP, with the learned potential PET-MAD choosing the steps, 12 runs (80 atoms): 651 to 3,238 s each on 16 vCPUs (AMD EPYC, Intel Xeon).", "rev-vdW-DF2 single point on a slab in VASP, with Bader's charges by critic2, 5 runs (80 atoms): 656 to 993 s each on 16 vCPUs (AMD EPYC, Intel Xeon).", "RPBE, BEEF-vdW and r²SCAN+rVV10 single points on a slab in VASP, 5 runs (80 atoms): 2,099 to 4,527 s each on 16 vCPUs (AMD EPYC).", "rev-vdW-DF2 test for spin in VASP, 5 runs (80 atoms): 2,531 to 13,523 s each on 16 vCPUs (AMD EPYC, Intel Xeon).", "rev-vdW-DF2 relaxation of a molecule, and its single points in four functionals, in VASP, 2 runs (2 to 4 atoms): 132 to 254 s each on 16 vCPUs (AMD EPYC)."]}